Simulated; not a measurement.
{"formula": "Ni2PdSe6", "space_group": "C2/m", "property": "optical response and colour of a metal", "method": {"name": "r²SCAN+rVV10", "program": "dft", "known_error": "In our tests on 21 metals, its reflectance near 633 nm missed the measured one by 4 percentage points in the median, but by 19 to 28 in copper, TiN and AuAl₂, and in an earlier test by 38 in VN."}, "notes": ["The spectrum is that of independent particles, without local fields or spin–orbit coupling. The free electrons' damping isn't calculated, but taken as 0.1 eV. The transitions between bands are smeared by 0.1 eV, and their lifetimes, which would smooth peaks and dips, are left out.", "A reflectance is a flat surface's at normal incidence, and the colour is that of its mirror reflection in daylight. They and ε are means over polarisations. The film is free-standing and has that mean ε, and the sunlight is AM1.5G. The sphere is far smaller than the wavelength, and a value for a range is a mean over photon energy.", "Local fields would change ε most for light polarised perpendicular to its layers.", "The lowest plasmon is taken as the first energy at which ε₁ rises through zero with an ε₂ under 2, or under 5 if that zero is sharp. The strongest peak of energy loss can lie far higher. Over 8 eV ε₁ often grazes zero, so the plasmon can be many eV wide, and another zero could have counted. Its energy hasn't been tested against measurement."], "caution": "The crystal's structure or ground state is in some doubt; see the notes after the results.", "values": {"unscreened_plasma_energy_of_free_electrons_eV": 4.04, "least_unscreened_plasma_energy_over_polarisations_eV": 3.76, "polarisation_of_plasmon_and_onset": "in the direction in which the crystal conducts best", "lowest_plasmon_eV": 20.86, "interband_onset_eV": null, "reflectance_percent": {"450 nm": 64, "550 nm": 67, "633 nm": 64, "650 nm": 64}, "permittivity_at_633_nm": {"ε1": -7.8, "ε2": 25}, "interband_ε2": {"0.5 eV": 50, "0.75 eV": 43, "1 eV": 38, "1.25 eV": 36, "1.5 eV": 32, "2 eV": 24, "3 eV": 8.6, "5 eV": 3.7}, "plasmonic_quality_−ε1/ε2_at_633_nm": 0.31, "colour_CIELAB": {"L*": 85, "a*": -3, "b*": 2, "C*": 3}, "sunlight_absorbed_by_an_opaque_piece_percent": 35, "daylight_through_a_10_nm_film_percent": 20, "width_of_hyperbolic_range_eV": 0.0, "absorption_of_a_small_sphere_in_water_um2_per_um3": {"400 to 700 nm": 17, "700 to 1350 nm": 4.3}, "mean_interband_ε2_from_800_to_2500_nm": 39}, "structure": {"cell": {"a": 11.696, "b": 3.604, "c": 8.019, "beta": 95.87}, "sites": [["Ni", "4i", 0.3306, 0, 0.6622], ["Pd", "2a", 0, 0, 0], ["Se", "4i", 0.0324, 0, 0.3154], ["Se", "4i", 0.305, 0, 0.3649], ["Se", "4i", 0.3512, 0, -0.0376]], "relaxed_in": "r²SCAN+rVV10", "starting_structure": "a calculated one from the Alexandria database"}, "ground_state": {"method": "r²SCAN+rVV10", "program": "dft", "energy_above_hull_meV_per_atom": 11, "magnetic_order": "none"}, "notes_on_the_results": {"notes": ["The free electrons' plasma energy is 4.04 eV (4.3 along b, 4.1 perpendicular to the bc plane and 3.8 along c). The plasmon is given for light polarised in the direction in which the crystal conducts best. That polarisation's ε₁ first rises through zero at 5.56 eV, but with an ε₂ of 2.2 that is too damped to count as a plasmon. With such a loss a zero counts only if its width is under a fifth of its energy, and this one's width is 1.81 eV. The lowest zero that is sharp, or has little loss, is the plasmon at 20.86 eV.", "For light polarised in the direction in which the crystal conducts best, the ε₂ of the transitions between bands is already over 1 at 0.3 eV, the lowest energy that is looked at, so no onset is given. A clear window, in which it stays under 1 just above the plasmon, is looked for only where the plasmon lies under 5 eV.", "At 633 nm, depending on the polarisation, the reflectance runs from 59 to 67%, a contrast of 8 points.", "The absorption of a small sphere of it in water has no strong, clear peak between 0.5 and 5 eV, but rises to 112 μm² per μm³ by 5 eV. The sphere's plasmon needs ε₁ near −3.5 and a small ε₂.", "From 5.48 eV to 6.47 eV, ε₁ is negative for one polarisation and positive for another, and that is the widest of several such stretches. But to count as hyperbolic it has to be larger in size than ε₂ in both, and no such range is 0.05 eV wide. Within that stretch it comes nearest at 5.96 eV, where ε is −1.3 + 2.3i at 32° from a and 1.2 + 2.2i at 38° from c.", "The remaining notes are on the crystal's structure and ground state.", "The crystal's relaxation moved far from the starting structure."]}, "run_times": {"this_property": ["r²SCAN+rVV10 single point with independent-particle optics (9 atoms, 384 k-points, 143 bands, k·p interpolation between the k-points): 53 s on 16 vCPUs (AMD EPYC)."]}}